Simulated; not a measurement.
{"material": "amorphous Lu₀.₆Y₀.₄O₁.₂₉N₀.₁₄ on 4H-SiC", "family": "amorphous insulators on GaN and silicon carbide", "design": {"channel": "4H-SiC", "host": "Lu", "guest": "Y", "share": 0.4, "nitrogen": 0.1}, "what": "one periodic stack of partly crystallised Lu₀.₆Y₀.₄O₁.₂₉N₀.₁₄ and 4H-SiC(0001), with two interfaces", "formula": "Lu23Y15C120H24N6O60Si120", "method": "Quenched from the melt with the learned potential PET-MAD, and partly relaxed in r²SCAN with the channel's inner planes held. The barriers use this stack's line-up, HSE06 edges for the channel, and dielectric-dependent PBE0 edges for the vibrating glass. The channel is two mirrored halves, whose backs are capped with hydrogen and face each other across a gap.", "check_against_measurements": {"summary": "Barriers for holes were compared with 18 photoemission values from three groups, mostly of simple oxides on GaN. A change of insulator within one group's values was 0.63 eV off, against 1.03 eV for predicting no change, but among the metal oxides alone it was hardly better than predicting no change. Barriers for electrons failed the same check (1.6 eV off, no better than no change), and oxynitrides, the interface's own dipole and the other properties are unchecked.", "properties": {"barrier for holes": {"bar": "missed, with an error in a change of 0.63 eV, where 0.5 was allowed and predicting no change gives 1.03", "least_change_taken_as_resolved": "0.65 eV"}}, "failed": {"barrier for electrons": "an error in a change of 1.63 eV, against a bar of 0.50 and 1.60 for predicting no change"}}, "known_limit": "Against 12 measured cases on GaN and SiC, ten of this method's conduction edges were within about 0.8 eV, as often high as low. MgO's was about 3 eV too low, and that of an oxide of Al and Ti 1.5 eV too high. So a change in the barrier for electrons between insulators was no better than predicting none.", "caveats": ["By our own rule, a cell is partly crystallised if its cations' strongest Bragg peak is over half a perfect crystal's. Glassy ones have 0.15 to 0.4 of it, and some lie between.", "The hybrid's gaps of these glasses can miss those of real films by about 2 eV either way. Silica's is 9.9 eV against a measured 8.9 (Afanas'ev and Stesmans, 2000), and MgO's barriers on GaN are 2.3 eV for holes and 0.1 for electrons, against a measured 1.2 and 2.8 (Supardan and colleagues, 2019)."], "quench_ps": 13.8, "partly_crystallised": true, "strongest_bragg_peak_of_the_cations": 0.519, "barriers_ev": {"electrons": 0.313, "holes": 0.987}, "r2scan_gap_at_one_k_point_ev": 1.796, "largest_force_left_ev_angstrom": 0.108, "structure_from_learned_potential": {"lattice_angstrom": [[9.228, 5.328, 0.0], [-9.228, 5.328, 0.0], [0.0, 0.0, 44.901]], "sites_fractional": [["Si", 0.9992, 0.5101, 0.6127], ["Si", 0.1676, 0.8408, 0.6094], ["Si", 0.0044, 0.0075, 0.6102], ["Si", 0.1675, 0.3387, 0.6137], ["Si", 0.332, 0.6744, 0.611], ["Si", 0.3376, 0.1722, 0.6103], ["Si", 0.5022, 0.5056, 0.6021], ["Si", 0.67, 0.8417, 0.6104], ["Si", 0.502, 0.0039, 0.6107], ["Si", 0.6695, 0.3375, 0.6115], ["Si", 0.8352, 0.6757, 0.6099], ["Si", 0.8363, 0.1719, 0.6118], ["C", 0.1667, 0.6716, 0.5964], ["C", 0.3368, 0.0055, 0.5959], ["C", 0.1709, 0.1753, 0.597], ["C", 0.3332, 0.5049, 0.5978], ["C", 0.5009, 0.8366, 0.5965], ["C", 0.5042, 0.3389, 0.5961], ["C", 0.6675, 0.6738, 0.5957], ["C", 0.8359, 0.0058, 0.5965], ["C", 0.6692, 0.1713, 0.5971], ["C", 0.8324, 0.5052, 0.5967], ["C", 0.0011, 0.8397, 0.5956], ["C", 0.0026, 0.3405, 0.5982], ["Si", 0.1664, 0.6674, 0.5545], ["Si", 0.3337, 0.0005, 0.5542], ["Si", 0.1668, 0.1681, 0.5548], ["Si", 0.3319, 0.5003, 0.554], ["Si", 0.4999, 0.8342, 0.5545], ["Si", 0.5009, 0.3335, 0.5535], ["Si", 0.6674, 0.6684, 0.5532], ["Si", 0.8338, 0.0015, 0.5545], ["Si", 0.6676, 0.1676, 0.5547], ["Si", 0.8337, 0.5005, 0.5547], ["Si", 0.0005, 0.8344, 0.5541], ["Si", 0.0002, 0.3343, 0.5554], ["C", 0.1667, 0.5, 0.5404], ["C", 0.3333, 0.8333, 0.5404], ["C", 0.1667, 1.0, 0.5404], ["C", 0.3333, 0.3333, 0.5404], ["C", 0.5, 0.6667, 0.5404], ["C", 0.5, 0.1667, 0.5404], ["C", 0.6667, 0.5, 0.5404], ["C", 0.8333, 0.8333, 0.5404], ["C", 0.6667, 1.0, 0.5404], ["C", 0.8333, 0.3333, 0.5404], ["C", 0.0, 0.6667, 0.5404], ["C", 0.0, 0.1667, 0.5404], ["Si", 0.1667, 0.5, 0.4982], ["Si", 0.3333, 0.8333, 0.4982], ["Si", 0.1667, 1.0, 0.4982], ["Si", 0.3333, 0.3333, 0.4982], ["Si", 0.5, 0.6667, 0.4982], ["Si", 0.5, 0.1667, 0.4982], ["Si", 0.6667, 0.5, 0.4982], ["Si", 0.8333, 0.8333, 0.4982], ["Si", 0.6667, 1.0, 0.4982], ["Si", 0.8333, 0.3333, 0.4982], ["Si", 0.0, 0.6667, 0.4982], ["Si", 0.0, 0.1667, 0.4982], ["C", 0.1667, 0.6667, 0.4841], ["C", 0.3333, 0.0, 0.4841], ["C", 0.1667, 0.1667, 0.4841], ["C", 0.3333, 0.5, 0.4841], ["C", 0.5, 0.8333, 0.4841], ["C", 0.5, 0.3333, 0.4841], ["C", 0.6667, 0.6667, 0.4841], ["C", 0.8333, 0.0, 0.4841], ["C", 0.6667, 0.1667, 0.4841], ["C", 0.8333, 0.5, 0.4841], ["C", 0.0, 0.8333, 0.4841], ["C", 0.0, 0.3333, 0.4841], ["Si", 0.1667, 0.6667, 0.4421], ["Si", 0.3333, 0.0, 0.4421], ["Si", 0.1667, 0.1667, 0.4421], ["Si", 0.3333, 0.5, 0.4421], ["Si", 0.5, 0.8333, 0.4421], ["Si", 0.5, 0.3333, 0.4421], ["Si", 0.6667, 0.6667, 0.4421], ["Si", 0.8333, 0.0, 0.4421], ["Si", 0.6667, 0.1667, 0.4421], ["Si", 0.8333, 0.5, 0.4421], ["Si", 0.0, 0.8333, 0.4421], ["Si", 0.0, 0.3333, 0.4421], ["C", 1.0, 0.5, 0.4282], ["C", 0.1667, 0.8333, 0.4282], ["C", 0.0, 0.0, 0.4282], ["C", 0.1667, 0.3333, 0.4282], ["C", 0.3333, 0.6667, 0.4282], ["C", 0.3333, 0.1667, 0.4282], ["C", 0.5, 0.5, 0.4282], ["C", 0.6667, 0.8333, 0.4282], ["C", 0.5, 1.0, 0.4282], ["C", 0.6667, 0.3333, 0.4282], ["C", 0.8333, 0.6667, 0.4282], ["C", 0.8333, 0.1667, 0.4282], ["Si", 1.0, 0.5, 0.386], ["Si", 0.1667, 0.8333, 0.386], ["Si", 0.0, 0.0, 0.386], ["Si", 0.1667, 0.3333, 0.386], ["Si", 0.3333, 0.6667, 0.386], ["Si", 0.3333, 0.1667, 0.386], ["Si", 0.5, 0.5, 0.386], ["Si", 0.6667, 0.8333, 0.386], ["Si", 0.5, 1.0, 0.386], ["Si", 0.6667, 0.3333, 0.386], ["Si", 0.8333, 0.6667, 0.386], ["Si", 0.8333, 0.1667, 0.386], ["C", 0.1667, 0.6667, 0.372], ["C", 0.3333, 0.0, 0.372], ["C", 0.1667, 0.1667, 0.372], ["C", 0.3333, 0.5, 0.372], ["C", 0.5, 0.8333, 0.372], ["C", 0.5, 0.3333, 0.372], ["C", 0.6667, 0.6667, 0.372], ["C", 0.8333, 0.0, 0.372], ["C", 0.6667, 0.1667, 0.372], ["C", 0.8333, 0.5, 0.372], ["C", 0.0, 0.8333, 0.372], ["C", 0.0, 0.3333, 0.372], ["H", 0.1667, 0.6667, 0.3481], ["H", 0.3333, 0.0, 0.3481], ["H", 0.1667, 0.1667, 0.3481], ["H", 0.3333, 0.5, 0.3481], ["H", 0.5, 0.8333, 0.3481], ["H", 0.5, 0.3333, 0.3481], ["H", 0.6667, 0.6667, 0.3481], ["H", 0.8333, 0.0, 0.3481], ["H", 0.6667, 0.1667, 0.3481], ["H", 0.8333, 0.5, 0.3481], ["H", 0.0, 0.8333, 0.3481], ["H", 0.0, 0.3333, 0.3481], ["Si", 0.0066, 0.5024, 0.9978], ["Si", 0.1663, 0.8333, 0.9976], ["Si", 0.9994, 0.0033, 0.9993], ["Si", 0.171, 0.3319, 0.0008], ["Si", 0.336, 0.6687, 0.9991], ["Si", 0.3361, 0.1628, 1.0], ["Si", 0.5016, 0.502, 0.0079], ["Si", 0.6709, 0.8412, 0.9943], ["Si", 0.5004, 0.9993, 0.9998], ["Si", 0.6671, 0.3317, 0.0], ["Si", 0.8331, 0.6645, 0.0002], ["Si", 0.8362, 0.1745, 0.0009], ["C", 0.1698, 0.6692, 0.0131], ["C", 0.3334, 0.9977, 0.0139], ["C", 0.1695, 0.165, 0.0138], ["C", 0.3345, 0.5017, 0.0146], ["C", 0.5038, 0.8338, 0.0126], ["C", 0.5009, 0.3336, 0.014], ["C", 0.6683, 0.6714, 0.0128], ["C", 0.8334, 0.0025, 0.0131], ["C", 0.665, 0.1669, 0.0145], ["C", 0.8351, 0.4986, 0.0133], ["C", 0.9992, 0.8341, 0.0128], ["C", 0.0067, 0.3373, 0.0143], ["Si", 0.1672, 0.6676, 0.0553], ["Si", 0.3327, 0.9986, 0.0558], ["Si", 0.1663, 0.1654, 0.056], ["Si", 0.3327, 0.5006, 0.0571], ["Si", 0.5012, 0.834, 0.0552], ["Si", 0.5001, 0.3327, 0.0569], ["Si", 0.6676, 0.669, 0.0563], ["Si", 0.8327, 0.0, 0.0553], ["Si", 0.6663, 0.1665, 0.0562], ["Si", 0.8345, 0.4996, 0.0556], ["Si", 0.0004, 0.8336, 0.0554], ["Si", 0.0012, 0.3342, 0.056], ["C", 0.1667, 0.5, 0.07], ["C", 0.3333, 0.8333, 0.07], ["C", 0.1667, 1.0, 0.07], ["C", 0.3333, 0.3333, 0.07], ["C", 0.5, 0.6667, 0.07], ["C", 0.5, 0.1667, 0.07], ["C", 0.6667, 0.5, 0.07], ["C", 0.8333, 0.8333, 0.07], ["C", 0.6667, 1.0, 0.07], ["C", 0.8333, 0.3333, 0.07], ["C", 0.0, 0.6667, 0.07], ["C", 0.0, 0.1667, 0.07], ["Si", 0.1667, 0.5, 0.1122], ["Si", 0.3333, 0.8333, 0.1122], ["Si", 0.1667, 1.0, 0.1122], ["Si", 0.3333, 0.3333, 0.1122], ["Si", 0.5, 0.6667, 0.1122], ["Si", 0.5, 0.1667, 0.1122], ["Si", 0.6667, 0.5, 0.1122], ["Si", 0.8333, 0.8333, 0.1122], ["Si", 0.6667, 1.0, 0.1122], ["Si", 0.8333, 0.3333, 0.1122], ["Si", 0.0, 0.6667, 0.1122], ["Si", 0.0, 0.1667, 0.1122], ["C", 0.1667, 0.6667, 0.1262], ["C", 0.3333, 0.0, 0.1262], ["C", 0.1667, 0.1667, 0.1262], ["C", 0.3333, 0.5, 0.1262], ["C", 0.5, 0.8333, 0.1262], ["C", 0.5, 0.3333, 0.1262], ["C", 0.6667, 0.6667, 0.1262], ["C", 0.8333, 0.0, 0.1262], ["C", 0.6667, 0.1667, 0.1262], ["C", 0.8333, 0.5, 0.1262], ["C", 0.0, 0.8333, 0.1262], ["C", 0.0, 0.3333, 0.1262], ["Si", 0.1667, 0.6667, 0.1682], ["Si", 0.3333, 0.0, 0.1682], ["Si", 0.1667, 0.1667, 0.1682], ["Si", 0.3333, 0.5, 0.1682], ["Si", 0.5, 0.8333, 0.1682], ["Si", 0.5, 0.3333, 0.1682], ["Si", 0.6667, 0.6667, 0.1682], ["Si", 0.8333, 0.0, 0.1682], ["Si", 0.6667, 0.1667, 0.1682], ["Si", 0.8333, 0.5, 0.1682], ["Si", 0.0, 0.8333, 0.1682], ["Si", 0.0, 0.3333, 0.1682], ["C", 1.0, 0.5, 0.1821], ["C", 0.1667, 0.8333, 0.1821], ["C", 0.0, 0.0, 0.1821], ["C", 0.1667, 0.3333, 0.1821], ["C", 0.3333, 0.6667, 0.1821], ["C", 0.3333, 0.1667, 0.1821], ["C", 0.5, 0.5, 0.1821], ["C", 0.6667, 0.8333, 0.1821], ["C", 0.5, 1.0, 0.1821], ["C", 0.6667, 0.3333, 0.1821], ["C", 0.8333, 0.6667, 0.1821], ["C", 0.8333, 0.1667, 0.1821], ["Si", 1.0, 0.5, 0.2243], ["Si", 0.1667, 0.8333, 0.2243], ["Si", 0.0, 0.0, 0.2243], ["Si", 0.1667, 0.3333, 0.2243], ["Si", 0.3333, 0.6667, 0.2243], ["Si", 0.3333, 0.1667, 0.2243], ["Si", 0.5, 0.5, 0.2243], ["Si", 0.6667, 0.8333, 0.2243], ["Si", 0.5, 1.0, 0.2243], ["Si", 0.6667, 0.3333, 0.2243], ["Si", 0.8333, 0.6667, 0.2243], ["Si", 0.8333, 0.1667, 0.2243], ["C", 0.1667, 0.6667, 0.2383], ["C", 0.3333, 0.0, 0.2383], ["C", 0.1667, 0.1667, 0.2383], ["C", 0.3333, 0.5, 0.2383], ["C", 0.5, 0.8333, 0.2383], ["C", 0.5, 0.3333, 0.2383], ["C", 0.6667, 0.6667, 0.2383], ["C", 0.8333, 0.0, 0.2383], ["C", 0.6667, 0.1667, 0.2383], ["C", 0.8333, 0.5, 0.2383], ["C", 0.0, 0.8333, 0.2383], ["C", 0.0, 0.3333, 0.2383], ["H", 0.1667, 0.6667, 0.2622], ["H", 0.3333, 0.0, 0.2622], ["H", 0.1667, 0.1667, 0.2622], ["H", 0.3333, 0.5, 0.2622], ["H", 0.5, 0.8333, 0.2622], ["H", 0.5, 0.3333, 0.2622], ["H", 0.6667, 0.6667, 0.2622], ["H", 0.8333, 0.0, 0.2622], ["H", 0.6667, 0.1667, 0.2622], ["H", 0.8333, 0.5, 0.2622], ["H", 0.0, 0.8333, 0.2622], ["H", 0.0, 0.3333, 0.2622], ["Lu", 0.7769, 0.1341, 0.7409], ["O", 0.8189, 0.6875, 0.645], ["O", 0.6665, 0.077, 0.9081], ["O", 0.1663, 0.8514, 0.6453], ["O", 0.4105, 0.2572, 0.9043], ["Lu", 0.8692, 0.4921, 0.747], ["O", 0.8139, 0.8995, 0.8933], ["O", 0.1598, 0.8357, 0.9616], ["O", 0.5908, 0.1652, 0.845], ["O", 0.3798, 0.954, 0.9063], ["Lu", 0.5178, 0.1617, 0.9298], ["O", 0.2763, 0.4166, 0.7453], ["O", 0.2371, 0.1046, 0.8514], ["O", 0.9835, 0.8449, 0.7998], ["Y", 0.1229, 0.7298, 0.8084], ["O", 0.1452, 0.7529, 0.8577], ["O", 0.7711, 0.6487, 0.7473], ["O", 0.3355, 0.9386, 0.8035], ["Y", 0.047, 0.3539, 0.8118], ["O", 0.2846, 0.2369, 0.7025], ["O", 0.7135, 0.8303, 0.8234], ["O", 0.0049, 0.9607, 0.7057], ["Lu", 0.8341, 0.0762, 0.9324], ["O", 0.3399, 0.6573, 0.9628], ["Y", 0.206, 0.1766, 0.9328], ["O", 0.838, 0.2013, 0.9658], ["Y", 0.809, 0.5336, 0.6749], ["Lu", 0.6417, 0.746, 0.8658], ["Y", 0.504, 0.8174, 0.8011], ["Lu", 0.277, 0.5978, 0.8616], ["O", 0.6947, 0.5764, 0.8502], ["Lu", 0.4765, 0.832, 0.933], ["O", 0.2635, 0.4077, 0.8347], ["Y", 0.588, 0.1503, 0.6844], ["O", 0.4172, 0.7839, 0.7521], ["O", 0.331, 0.9337, 0.6981], ["Lu", 0.8797, 0.5656, 0.8672], ["O", 0.5102, 0.9983, 0.6468], ["Lu", 0.2084, 0.5759, 0.7506], ["O", 0.0928, 0.9675, 0.9088], ["Lu", 0.152, 0.4635, 0.9346], ["O", 0.4445, 0.5633, 0.8798], ["O", 0.9735, 0.3731, 0.7635], ["Lu", 0.1585, 0.7997, 0.9154], ["O", 0.3544, 0.1636, 0.9641], ["Lu", 0.8313, 0.4866, 0.9389], ["N", 0.9911, 0.5261, 0.6503], ["Lu", 0.3221, 0.444, 0.6932], ["Y", 0.3733, 0.9633, 0.7457], ["O", 0.8166, 0.6531, 0.964], ["N", 0.5401, 0.6384, 0.7828], ["O", 0.3571, 0.1826, 0.6456], ["O", 0.4334, 0.2864, 0.8028], ["Lu", 0.1617, 0.7042, 0.6779], ["Lu", 0.0276, 0.0704, 0.8734], ["Y", 0.7373, 0.6434, 0.8001], ["Lu", 0.361, 0.4327, 0.7898], ["O", 0.4572, 0.8046, 0.8503], ["O", 0.9644, 0.4441, 0.8448], ["Lu", 0.8579, 0.0035, 0.6794], ["Y", 0.1203, 0.1715, 0.7372], ["O", 0.3263, 0.6779, 0.6474], ["O", 0.5793, 0.1638, 0.7472], ["O", 0.9238, 0.147, 0.8398], ["O", 0.0998, 0.1885, 0.7883], ["O", 0.6528, 0.3256, 0.9636], ["O", 0.7977, 0.3467, 0.7054], ["O", 0.7702, 0.4533, 0.7906], ["Y", 0.1981, 0.0351, 0.6764], ["O", 0.0138, 0.0184, 0.6462], ["N", 0.6817, 0.8517, 0.9557], ["O", 0.2484, 0.6502, 0.9063], ["N", 0.0141, 0.507, 0.96], ["O", 0.8427, 0.1712, 0.6486], ["O", 0.497, 0.9961, 0.9632], ["Y", 0.61, 0.2282, 0.7973], ["N", 0.6585, 0.9937, 0.7034], ["Y", 0.4231, 0.3583, 0.8621], ["O", 0.2005, 0.0191, 0.754], ["Lu", 0.9878, 0.8257, 0.742], ["O", 0.1745, 0.3563, 0.6503], ["O", 0.5176, 0.6421, 0.699], ["Lu", 0.6256, 0.7428, 0.74], ["O", 0.9638, 0.194, 0.7092], ["O", 0.9998, 0.0162, 0.9624], ["O", 0.7756, 0.3842, 0.8958], ["Lu", 0.9882, 0.353, 0.6774], ["Lu", 0.883, 0.8266, 0.9328], ["O", 0.1974, 0.3373, 0.9649], ["Y", 0.2176, 0.0771, 0.803], ["O", 0.0811, 0.6862, 0.7598], ["Lu", 0.5103, 0.819, 0.6755], ["O", 0.6782, 0.8489, 0.6468], ["O", 0.2309, 0.5964, 0.8016], ["O", 0.663, 0.332, 0.648], ["N", 0.0443, 0.2322, 0.9056], ["O", 0.9231, 0.6722, 0.9085], ["Lu", 0.8679, 0.0073, 0.8], ["O", 0.1775, 0.5327, 0.7023], ["Y", 0.7926, 0.2185, 0.8699], ["Y", 0.378, 0.9767, 0.8581], ["O", 0.697, 0.0587, 0.7889], ["O", 0.9813, 0.6682, 0.7064], ["O", 0.8351, 0.9507, 0.7532]]}, "structure_after_r2scan": {"lattice_angstrom": [[9.228, 5.328, 0.0], [-9.228, 5.328, 0.0], [0.0, 0.0, 44.901]], "sites_fractional": [["Si", 0.996, 0.505, 0.6127], ["Si", 0.1652, 0.8365, 0.6093], ["Si", 0.0021, 0.0032, 0.6102], ["Si", 0.1652, 0.3341, 0.6137], ["Si", 0.3293, 0.6701, 0.6109], ["Si", 0.3351, 0.1684, 0.6106], ["Si", 0.5004, 0.5022, 0.6022], ["Si", 0.6673, 0.8369, 0.6103], ["Si", 0.4994, 0.9991, 0.6104], ["Si", 0.6666, 0.3333, 0.6112], ["Si", 0.8324, 0.6712, 0.6099], ["Si", 0.8329, 0.167, 0.6117], ["C", 0.1643, 0.6679, 0.5964], ["C", 0.3346, 0.0021, 0.596], ["C", 0.1687, 0.1714, 0.5971], ["C", 0.3311, 0.5012, 0.5979], ["C", 0.4988, 0.8326, 0.5964], ["C", 0.5014, 0.3353, 0.5961], ["C", 0.6657, 0.6704, 0.5954], ["C", 0.8339, 0.0021, 0.5966], ["C", 0.6668, 0.1675, 0.597], ["C", 0.8303, 0.5016, 0.5967], ["C", 0.9989, 0.836, 0.5956], ["C", 0.0001, 0.3362, 0.5984], ["Si", 0.1659, 0.6668, 0.5546], ["Si", 0.3333, 0.9999, 0.5544], ["Si", 0.1664, 0.1673, 0.5549], ["Si", 0.3319, 0.4997, 0.554], ["Si", 0.4995, 0.8334, 0.5545], ["Si", 0.5005, 0.333, 0.5535], ["Si", 0.667, 0.6677, 0.5532], ["Si", 0.8334, 0.0008, 0.5546], ["Si", 0.6673, 0.1669, 0.5548], ["Si", 0.8333, 0.4999, 0.5548], ["Si", 1.0, 0.8336, 0.5542], ["Si", 0.9997, 0.3333, 0.5555], ["C", 0.1667, 0.5, 0.5404], ["C", 0.3333, 0.8333, 0.5404], ["C", 0.1667, 1.0, 0.5404], ["C", 0.3333, 0.3333, 0.5404], ["C", 0.5, 0.6667, 0.5404], ["C", 0.5, 0.1667, 0.5404], ["C", 0.6667, 0.5, 0.5404], ["C", 0.8333, 0.8333, 0.5404], ["C", 0.6667, 1.0, 0.5404], ["C", 0.8333, 0.3333, 0.5404], ["C", 0.0, 0.6667, 0.5404], ["C", 0.0, 0.1667, 0.5404], ["Si", 0.1667, 0.5, 0.4982], ["Si", 0.3333, 0.8333, 0.4982], ["Si", 0.1667, 1.0, 0.4982], ["Si", 0.3333, 0.3333, 0.4982], ["Si", 0.5, 0.6667, 0.4982], ["Si", 0.5, 0.1667, 0.4982], ["Si", 0.6667, 0.5, 0.4982], ["Si", 0.8333, 0.8333, 0.4982], ["Si", 0.6667, 1.0, 0.4982], ["Si", 0.8333, 0.3333, 0.4982], ["Si", 0.0, 0.6667, 0.4982], ["Si", 0.0, 0.1667, 0.4982], ["C", 0.1667, 0.6667, 0.4841], ["C", 0.3333, 0.0, 0.4841], ["C", 0.1667, 0.1667, 0.4841], ["C", 0.3333, 0.5, 0.4841], ["C", 0.5, 0.8333, 0.4841], ["C", 0.5, 0.3333, 0.4841], ["C", 0.6667, 0.6667, 0.4841], ["C", 0.8333, 0.0, 0.4841], ["C", 0.6667, 0.1667, 0.4841], ["C", 0.8333, 0.5, 0.4841], ["C", 0.0, 0.8333, 0.4841], ["C", 0.0, 0.3333, 0.4841], ["Si", 0.1667, 0.6667, 0.4421], ["Si", 0.3333, 0.0, 0.4421], ["Si", 0.1667, 0.1667, 0.4421], ["Si", 0.3333, 0.5, 0.4421], ["Si", 0.5, 0.8333, 0.4421], ["Si", 0.5, 0.3333, 0.4421], ["Si", 0.6667, 0.6667, 0.4421], ["Si", 0.8333, 0.0, 0.4421], ["Si", 0.6667, 0.1667, 0.4421], ["Si", 0.8333, 0.5, 0.4421], ["Si", 0.0, 0.8333, 0.4421], ["Si", 0.0, 0.3333, 0.4421], ["C", 1.0, 0.5, 0.4282], ["C", 0.1667, 0.8333, 0.4282], ["C", 0.0, 0.0, 0.4282], ["C", 0.1667, 0.3333, 0.4282], ["C", 0.3333, 0.6667, 0.4282], ["C", 0.3333, 0.1667, 0.4282], ["C", 0.5, 0.5, 0.4282], ["C", 0.6667, 0.8333, 0.4282], ["C", 0.5, 1.0, 0.4282], ["C", 0.6667, 0.3333, 0.4282], ["C", 0.8333, 0.6667, 0.4282], ["C", 0.8333, 0.1667, 0.4282], ["Si", 1.0, 0.5, 0.386], ["Si", 0.1667, 0.8333, 0.386], ["Si", 0.0, 0.0, 0.386], ["Si", 0.1667, 0.3333, 0.386], ["Si", 0.3333, 0.6667, 0.386], ["Si", 0.3333, 0.1667, 0.386], ["Si", 0.5, 0.5, 0.386], ["Si", 0.6667, 0.8333, 0.386], ["Si", 0.5, 1.0, 0.386], ["Si", 0.6667, 0.3333, 0.386], ["Si", 0.8333, 0.6667, 0.386], ["Si", 0.8333, 0.1667, 0.386], ["C", 0.1667, 0.6667, 0.372], ["C", 0.3333, 0.0, 0.372], ["C", 0.1667, 0.1667, 0.372], ["C", 0.3333, 0.5, 0.372], ["C", 0.5, 0.8333, 0.372], ["C", 0.5, 0.3333, 0.372], ["C", 0.6667, 0.6667, 0.372], ["C", 0.8333, 0.0, 0.372], ["C", 0.6667, 0.1667, 0.372], ["C", 0.8333, 0.5, 0.372], ["C", 0.0, 0.8333, 0.372], ["C", 0.0, 0.3333, 0.372], ["H", 0.1667, 0.6667, 0.3481], ["H", 0.3333, 0.0, 0.3481], ["H", 0.1667, 0.1667, 0.3481], ["H", 0.3333, 0.5, 0.3481], ["H", 0.5, 0.8333, 0.3481], ["H", 0.5, 0.3333, 0.3481], ["H", 0.6667, 0.6667, 0.3481], ["H", 0.8333, 0.0, 0.3481], ["H", 0.6667, 0.1667, 0.3481], ["H", 0.8333, 0.5, 0.3481], ["H", 0.0, 0.8333, 0.3481], ["H", 0.0, 0.3333, 0.3481], ["Si", 0.0068, 0.5004, 0.9975], ["Si", 0.165, 0.8315, 0.9985], ["Si", 0.9973, 0.9988, 0.9995], ["Si", 0.1706, 0.328, 0.0008], ["Si", 0.3343, 0.6656, 0.9992], ["Si", 0.335, 0.1602, 0.0001], ["Si", 0.5004, 0.4994, 0.0079], ["Si", 0.6692, 0.8367, 0.9949], ["Si", 0.4985, 0.9957, 0.0001], ["Si", 0.6639, 0.3273, 0.0004], ["Si", 0.8308, 0.6598, 0.0005], ["Si", 0.8351, 0.1721, 0.0008], ["C", 0.1689, 0.667, 0.0133], ["C", 0.3327, 0.9957, 0.0143], ["C", 0.1679, 0.1613, 0.0139], ["C", 0.3333, 0.4989, 0.0145], ["C", 0.502, 0.8306, 0.0128], ["C", 0.4993, 0.3313, 0.0143], ["C", 0.6673, 0.6683, 0.0131], ["C", 0.8324, 0.0006, 0.0131], ["C", 0.6641, 0.1637, 0.0146], ["C", 0.8338, 0.4948, 0.0133], ["C", 0.9969, 0.8306, 0.0132], ["C", 0.0061, 0.3348, 0.014], ["Si", 0.1671, 0.6671, 0.0553], ["Si", 0.3325, 0.9983, 0.0559], ["Si", 0.1659, 0.1646, 0.0559], ["Si", 0.3326, 0.5001, 0.0569], ["Si", 0.5007, 0.8332, 0.0552], ["Si", 0.4998, 0.3324, 0.057], ["Si", 0.6671, 0.6682, 0.0563], ["Si", 0.8324, 0.9997, 0.0553], ["Si", 0.6662, 0.1659, 0.0561], ["Si", 0.8343, 0.4987, 0.0555], ["Si", 0.9998, 0.8328, 0.0555], ["Si", 0.0012, 0.3337, 0.0558], ["C", 0.1667, 0.5, 0.07], ["C", 0.3333, 0.8333, 0.07], ["C", 0.1667, 1.0, 0.07], ["C", 0.3333, 0.3333, 0.07], ["C", 0.5, 0.6667, 0.07], ["C", 0.5, 0.1667, 0.07], ["C", 0.6667, 0.5, 0.07], ["C", 0.8333, 0.8333, 0.07], ["C", 0.6667, 1.0, 0.07], ["C", 0.8333, 0.3333, 0.07], ["C", 0.0, 0.6667, 0.07], ["C", 0.0, 0.1667, 0.07], ["Si", 0.1667, 0.5, 0.1122], ["Si", 0.3333, 0.8333, 0.1122], ["Si", 0.1667, 1.0, 0.1122], ["Si", 0.3333, 0.3333, 0.1122], ["Si", 0.5, 0.6667, 0.1122], ["Si", 0.5, 0.1667, 0.1122], ["Si", 0.6667, 0.5, 0.1122], ["Si", 0.8333, 0.8333, 0.1122], ["Si", 0.6667, 1.0, 0.1122], ["Si", 0.8333, 0.3333, 0.1122], ["Si", 0.0, 0.6667, 0.1122], ["Si", 0.0, 0.1667, 0.1122], ["C", 0.1667, 0.6667, 0.1262], ["C", 0.3333, 0.0, 0.1262], ["C", 0.1667, 0.1667, 0.1262], ["C", 0.3333, 0.5, 0.1262], ["C", 0.5, 0.8333, 0.1262], ["C", 0.5, 0.3333, 0.1262], ["C", 0.6667, 0.6667, 0.1262], ["C", 0.8333, 0.0, 0.1262], ["C", 0.6667, 0.1667, 0.1262], ["C", 0.8333, 0.5, 0.1262], ["C", 0.0, 0.8333, 0.1262], ["C", 0.0, 0.3333, 0.1262], ["Si", 0.1667, 0.6667, 0.1682], ["Si", 0.3333, 0.0, 0.1682], ["Si", 0.1667, 0.1667, 0.1682], ["Si", 0.3333, 0.5, 0.1682], ["Si", 0.5, 0.8333, 0.1682], ["Si", 0.5, 0.3333, 0.1682], ["Si", 0.6667, 0.6667, 0.1682], ["Si", 0.8333, 0.0, 0.1682], ["Si", 0.6667, 0.1667, 0.1682], ["Si", 0.8333, 0.5, 0.1682], ["Si", 0.0, 0.8333, 0.1682], ["Si", 0.0, 0.3333, 0.1682], ["C", 1.0, 0.5, 0.1821], ["C", 0.1667, 0.8333, 0.1821], ["C", 0.0, 0.0, 0.1821], ["C", 0.1667, 0.3333, 0.1821], ["C", 0.3333, 0.6667, 0.1821], ["C", 0.3333, 0.1667, 0.1821], ["C", 0.5, 0.5, 0.1821], ["C", 0.6667, 0.8333, 0.1821], ["C", 0.5, 1.0, 0.1821], ["C", 0.6667, 0.3333, 0.1821], ["C", 0.8333, 0.6667, 0.1821], ["C", 0.8333, 0.1667, 0.1821], ["Si", 1.0, 0.5, 0.2243], ["Si", 0.1667, 0.8333, 0.2243], ["Si", 0.0, 0.0, 0.2243], ["Si", 0.1667, 0.3333, 0.2243], ["Si", 0.3333, 0.6667, 0.2243], ["Si", 0.3333, 0.1667, 0.2243], ["Si", 0.5, 0.5, 0.2243], ["Si", 0.6667, 0.8333, 0.2243], ["Si", 0.5, 1.0, 0.2243], ["Si", 0.6667, 0.3333, 0.2243], ["Si", 0.8333, 0.6667, 0.2243], ["Si", 0.8333, 0.1667, 0.2243], ["C", 0.1667, 0.6667, 0.2383], ["C", 0.3333, 0.0, 0.2383], ["C", 0.1667, 0.1667, 0.2383], ["C", 0.3333, 0.5, 0.2383], ["C", 0.5, 0.8333, 0.2383], ["C", 0.5, 0.3333, 0.2383], ["C", 0.6667, 0.6667, 0.2383], ["C", 0.8333, 0.0, 0.2383], ["C", 0.6667, 0.1667, 0.2383], ["C", 0.8333, 0.5, 0.2383], ["C", 0.0, 0.8333, 0.2383], ["C", 0.0, 0.3333, 0.2383], ["H", 0.1667, 0.6667, 0.2622], ["H", 0.3333, 0.0, 0.2622], ["H", 0.1667, 0.1667, 0.2622], ["H", 0.3333, 0.5, 0.2622], ["H", 0.5, 0.8333, 0.2622], ["H", 0.5, 0.3333, 0.2622], ["H", 0.6667, 0.6667, 0.2622], ["H", 0.8333, 0.0, 0.2622], ["H", 0.6667, 0.1667, 0.2622], ["H", 0.8333, 0.5, 0.2622], ["H", 0.0, 0.8333, 0.2622], ["H", 0.0, 0.3333, 0.2622], ["Lu", 0.7665, 0.1124, 0.7421], ["O", 0.8137, 0.6785, 0.6451], ["O", 0.6546, 0.0547, 0.9092], ["O", 0.1623, 0.8432, 0.6453], ["O", 0.3991, 0.2347, 0.9035], ["Lu", 0.8476, 0.4627, 0.7478], ["O", 0.8016, 0.879, 0.8933], ["O", 0.1568, 0.8351, 0.9627], ["O", 0.5703, 0.1402, 0.8464], ["O", 0.367, 0.9343, 0.9074], ["Lu", 0.5129, 0.1508, 0.9294], ["O", 0.2604, 0.3955, 0.7459], ["O", 0.2216, 0.0775, 0.8514], ["O", 0.9702, 0.8233, 0.8001], ["Y", 0.1079, 0.7062, 0.8081], ["O", 0.1274, 0.7216, 0.8569], ["O", 0.7574, 0.6251, 0.7475], ["O", 0.3205, 0.914, 0.8043], ["Y", 0.0288, 0.3269, 0.8121], ["O", 0.2764, 0.2207, 0.7036], ["O", 0.6991, 0.8042, 0.8238], ["O", 0.9963, 0.9458, 0.7057], ["Lu", 0.8299, 0.0651, 0.9333], ["O", 0.3366, 0.6522, 0.9628], ["Y", 0.1985, 0.1574, 0.933], ["O", 0.8377, 0.1981, 0.9655], ["Y", 0.8038, 0.5242, 0.6748], ["Lu", 0.63, 0.7201, 0.866], ["Y", 0.4911, 0.7969, 0.8018], ["Lu", 0.2655, 0.5736, 0.8615], ["O", 0.6858, 0.554, 0.8505], ["Lu", 0.4781, 0.827, 0.9335], ["O", 0.2453, 0.3798, 0.835], ["Y", 0.5863, 0.1397, 0.683], ["O", 0.4013, 0.7629, 0.7529], ["O", 0.3269, 0.9204, 0.6977], ["Lu", 0.8682, 0.5405, 0.868], ["O", 0.5054, 0.9882, 0.6465], ["Lu", 0.1942, 0.5563, 0.7506], ["O", 0.0829, 0.9472, 0.9092], ["Lu", 0.1445, 0.4466, 0.9347], ["O", 0.4323, 0.5366, 0.8794], ["O", 0.9495, 0.3411, 0.7642], ["Lu", 0.148, 0.7741, 0.9184], ["O", 0.3531, 0.1594, 0.9643], ["Lu", 0.8248, 0.4722, 0.9398], ["N", 0.9856, 0.516, 0.6504], ["Lu", 0.3104, 0.4268, 0.6935], ["Y", 0.3706, 0.9501, 0.7449], ["O", 0.8119, 0.6424, 0.9644], ["N", 0.5262, 0.6157, 0.7833], ["O", 0.3517, 0.1766, 0.6461], ["O", 0.4188, 0.2646, 0.8044], ["Lu", 0.1572, 0.6936, 0.6774], ["Lu", 0.0162, 0.0501, 0.8739], ["Y", 0.7248, 0.6202, 0.8004], ["Lu", 0.3462, 0.411, 0.7901], ["O", 0.4443, 0.7812, 0.8507], ["O", 0.9388, 0.4079, 0.8455], ["Lu", 0.8514, 0.9919, 0.6791], ["Y", 0.1083, 0.1501, 0.7373], ["O", 0.3207, 0.6696, 0.6473], ["O", 0.5755, 0.1522, 0.749], ["O", 0.9072, 0.1203, 0.8403], ["O", 0.0826, 0.1614, 0.7884], ["O", 0.6456, 0.3159, 0.964], ["O", 0.7894, 0.3346, 0.7046], ["O", 0.756, 0.4304, 0.7921], ["Y", 0.1917, 0.0237, 0.6761], ["O", 0.0103, 0.0119, 0.6463], ["N", 0.6796, 0.8438, 0.9564], ["O", 0.2367, 0.6289, 0.9058], ["N", 0.0158, 0.5062, 0.9596], ["O", 0.8345, 0.1618, 0.6488], ["O", 0.4937, 0.9889, 0.9636], ["Y", 0.5958, 0.2059, 0.7987], ["N", 0.6497, 0.98, 0.7036], ["Y", 0.4093, 0.3316, 0.861], ["O", 0.1897, 0.9943, 0.7542], ["Lu", 0.9762, 0.8019, 0.741], ["O", 0.17, 0.347, 0.6506], ["O", 0.5074, 0.6243, 0.6987], ["Lu", 0.6128, 0.7197, 0.7404], ["O", 0.9557, 0.1798, 0.7094], ["O", 0.9944, 0.0054, 0.9625], ["O", 0.7618, 0.3587, 0.8976], ["Lu", 0.9799, 0.3413, 0.6775], ["Lu", 0.8748, 0.8125, 0.9329], ["O", 0.1972, 0.329, 0.9649], ["Y", 0.2027, 0.0521, 0.803], ["O", 0.0566, 0.6528, 0.7603], ["Lu", 0.504, 0.8055, 0.6755], ["O", 0.6724, 0.8391, 0.6468], ["O", 0.2128, 0.5685, 0.8017], ["O", 0.6581, 0.3259, 0.6478], ["N", 0.0369, 0.2128, 0.9064], ["O", 0.9134, 0.6532, 0.9087], ["Lu", 0.8537, 0.9805, 0.8004], ["O", 0.1696, 0.5195, 0.7024], ["Y", 0.7731, 0.1907, 0.87], ["Y", 0.3562, 0.9503, 0.8591], ["O", 0.6805, 0.0319, 0.79], ["O", 0.9776, 0.6585, 0.7058], ["O", 0.8169, 0.9252, 0.7535]]}, "definitions": "The barrier for holes is the channel's valence edge less the insulator's, and that for electrons is the insulator's conduction edge less the channel's. By our own rule, the glass's valence edge passes over one filled level for every 20 anions, which in oxides usually puts it 0.2 to 0.7 eV under the highest, and with nitrogen can put it further. Its conduction edge passes over up to as many empty levels that are spread over fewer than ten atoms.", "run_times": ["r²SCAN and HSE06 on the channel's crystal (8 atoms): 8 s on 16 vCPUs (Intel Xeon).", "melt, quench and vibrations of the glass with PET-MAD, 6 runs (97 atoms): 1,610 to 1,893 s each on 4 vCPUs (AMD EPYC).", "r²SCAN relaxation of the glass in the DFT code, 6 runs (97 atoms): 231 to 639 s each on 16 vCPUs (AMD EPYC, Intel Xeon).", "levels of the glass in the DFT code, once with HSE06 and twice with dielectric-dependent PBE0, 6 runs (97 atoms): 412 to 849 s each on 16 vCPUs (AMD EPYC, Intel Xeon).", "melt and quench of the insulator on the channel with PET-MAD, 10 runs (272 atoms): 753 to 1,747 s each on 16 vCPUs (AMD EPYC, Intel Xeon).", "r²SCAN relaxation of the stack in the DFT code, 10 runs (368 atoms): 267 to 894 s each on 16 vCPUs (AMD EPYC, Intel Xeon)."]}